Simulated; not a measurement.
{"formula": "SrSnO2", "space_group": "Pmmn", "property": "electric field gradients and quadrupole couplings", "method": {"name": "r²SCAN+rVV10", "program": "dft", "known_error": "In our tests on 74 crystals, 83 quadrupole couplings of various elements lay typically 10% from the measured ones, and within 25% four times in five, though small ones can be far off."}, "notes": ["The gradients are for atoms at rest. Vzz is the tensor's principal value of largest size. A coupling is the size of eQVzz/h, for the isotope's tabulated quadrupole moment Q (Stone, IAEA, INDC(NDS)-0833, 2021).", "Spin–orbit coupling is left out, which can move the gradients at and beside Sn. In our tests it moved some heavy elements' by next to nothing, and Bi's in Bi₂Se₃ by over half.", "The remaining notes are on the crystal's structure and ground state.", "The gap in r²SCAN+rVV10 is typically 20 to 30% too narrow, by our tests."], "structure": {"origin_choice": 2, "cell": {"a": 3.695, "b": 6.104, "c": 7.275}, "sites": [["Sr", "2a", 0.25, 0.25, 0.1135], ["Sn", "2a", 0.25, 0.25, 0.6348], ["O", "4e", 0.25, 0.0142, 0.8195]], "relaxed_in": "r²SCAN+rVV10", "starting_structure": "a calculated one from the Alexandria database"}, "values": {"sites": {"Sr": {"Vzz_1e21_V_per_m2": 7.03, "asymmetry": 0.22, "isotope": "87Sr", "quadrupole_coupling_size_MHz": 51.8, "highest_NQR_line_MHz": 8.61}, "Sn": {"Vzz_1e21_V_per_m2": 41.6, "asymmetry": 0.62}, "O": {"Vzz_1e21_V_per_m2": -5.07, "asymmetry": 0.62, "Vzz_axis": "at 85° to its shortest bond (to Sn)", "isotope": "17O", "quadrupole_coupling_size_MHz": 3.14, "highest_NQR_line_MHz": 0.884}}}, "ground_state": {"method": "r²SCAN+rVV10", "program": "dft", "energy_above_hull_meV_per_atom": 187, "magnetic_order": "none"}, "notes_on_the_results": {"notes": ["By Löwdin's projections, O's p orbital along the axis of Vzz holds 1.76 electrons, and the two across it 1.62 each on average. These counts move charge from anions to cations, so they compare only between sites with like neighbours, and to about 0.03 electron. In our tests an imbalance of under 0.2 electron followed the gradient poorly."]}, "run_times": {"this_property": ["r²SCAN+rVV10 single point with electric field gradients (8 atoms, 240 k-points): 9 s on 4 vCPUs (AMD EPYC).", "r²SCAN+rVV10 single point (8 atoms, 240 k-points): 15 s on 4 vCPUs (AMD EPYC).", "Together these used 96 vCPU-seconds."]}}